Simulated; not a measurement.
{"formula": "AlSbO3", "space_group": "R-3", "property": "effective masses", "method": {"name": "r²SCAN+rVV10 without spin–orbit coupling or phonons, as the bare bands' conductivity masses, averaged over each edge's carriers at 300 K", "program": "The DFT code and BoltzTraP2 26.3.1", "known_error": "In our tests against HSE06 with spin–orbit coupling, r²SCAN's mean masses were 8% off for the electrons of 12 semiconductors and 13% off for the holes of nine, which were mostly too light."}, "notes": ["A carrier's mass is the harmonic mean over directions.", "The distance to the next band is the least at one k-point, among the states within 0.1 eV of the edge.", "Coordinates of k are in the reciprocal axes of the conventional cell.", "The remaining notes are on the crystal's structure and ground state.", "The gap in r²SCAN+rVV10 is typically 20 to 30% too narrow, by our tests."], "caution": "The crystal's structure or ground state is in some doubt; see the notes after the results.", "values": {"electron_mass_mₑ": 1.2, "electron_masses_by_direction_mₑ": {"in the ab plane": 0.87, "along c": 3.8}, "electron_density_of_states_mass_mₑ": 4.2, "effective_density_of_conduction_states_at_300_K_per_cm3": 2.2e+20, "conduction_bottom_at": "near k = (0.32, 0.27, 0.29)", "distance_to_the_next_conduction_band_eV": 1.01, "hole_mass_mₑ": 0.69, "hole_masses_by_direction_mₑ": {"in the ab plane": 0.64, "along c": 0.81}, "hole_density_of_states_mass_mₑ": 0.66, "effective_density_of_valence_states_at_300_K_per_cm3": 1.4e+19, "valence_top_at": "Γ", "distance_to_the_next_valence_band_eV": 1.13}, "structure": {"cell": {"a": 4.869, "c": 20.296}, "sites": [["Al", "6c", 0, 0, 0.1667], ["Sb", "6c", 0, 0, 0.4013], ["O", "18f", 0.0003, 0.3528, 0.5511]], "relaxed_in": "r²SCAN+rVV10", "starting_structure": "a calculated one from the Alexandria database"}, "ground_state": {"method": "r²SCAN+rVV10", "program": "dft", "energy_above_hull_meV_per_atom": 1, "magnetic_order": "none"}, "notes_on_the_results": {"notes": ["The remaining notes are on the crystal's structure and ground state.", "Learned potentials relaxed some other structures of this formula and put them higher, and DFT didn't calculate them, so one may still be lower."]}, "run_times": {"this_property": ["r²SCAN+rVV10 single point with band energies, 2 runs (10 atoms, 81 k-points): 5 s (bands at 1 k-point) and 8 s (bands at 68 k-points) on 4 vCPUs (AMD EPYC).", "r²SCAN+rVV10 single point with band energies, 4 runs (10 atoms, 81 k-points): from 5 s (bands at 281 k-points) to 7 s (bands at 320 k-points) on 16 vCPUs (AMD EPYC), summing to 24 s.", "BoltzTraP2, band interpolation and Boltzmann transport (10 atoms, 2 bands, 576 irreducible k-points): 6 s on 4 vCPUs (AMD EPYC).", "Together these used 7.7 vCPU-minutes."]}}